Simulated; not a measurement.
{"material": "amorphous In₇₄Zn₂₀W₆ oxide", "family": "amorphous oxide semiconductors", "design": {"base": "In", "second": "W", "second_percent": 6, "third": "Zn", "third_percent": 20, "fourth": null, "fourth_percent": 0}, "nominal_atomic_percent": {"In": 29.72, "O": 59.84, "W": 2.41, "Zn": 8.03}, "method": "The learned potential PET-MAD-S 1.6 cooled 6 melts of about 101 atoms (starting temperature 3000 to 3400 K) at 66 to 76 K/ps, with its pressure corrected to DFT's, to 45% of their starting temperature, and then to 300 K in a few ps. r²SCAN+rVV10 then relaxed each glass's atoms and volume at 0 K. Springs kept the hot anions from pairing. So fast a quench leaves more disorder than a real glass has, and the composition may really crystallise or unmix. VASP then calculated the cells in r²SCAN+rVV10 at one k-point, without spin. A cell counts as relaxed if no force is over 0.15 eV/Å. A learned potential proposes how the ions follow a strain or a field, and directions in which it slides are pinned. That can leave one cell's modulus a fifth too high. The moduli are Voigt's averages, an upper bound. Neighbours are counted within 1.32 times the cation's usual distance to its three nearest anions, and their means are over the cations. The mean bond length averages each kind of bond's median. The formation energy is from the elements' crystals and molecules, whose runs had their own cutoff and k-meshes, with no correction. The electrons' responses are plain r²SCAN's. ε∞ is from our DFT code, by perturbation theory on a 3×3×3 mesh, with the cells as VASP had relaxed them. The ions' part of κ is VASP's, with Born charges from a finite field at one k-point. The spectrum is VASP's, of independent electrons on a 3×3×3 mesh, with the empty bands raised by HSE06's shift. Tauc's line is fitted where α is 30,000 to 200,000 per cm, and no gap is given where it ends well below the cells' lowest transitions. The index is at 633 nm, from our DFT code's ε∞, with that spectrum's dispersion.", "check_against_measurements": {"summary": "Against measurements on dense films and bulk glasses of oxides and oxynitrides, this method's mean error, and its root-mean-square error in a change, were: density 1% low and 5% (45 cases); Young's modulus 18% low and 21% (29 cases); index 1% high and 3% (34 cases); dielectric constant κ 3% low and 37% (76 cases); Tauc gap 13% low and 23% (31 cases, and 1 with no value). Over amorphous materials of all sorts, they were 1% high and 2% for 50 bond lengths, and 1% high and 13% for 53 coordination numbers. No formation energy or thermal conductivity was compared. Those cases had ε∞ from VASP's finite field at one k-point, so the index and κ with our DFT code's ε∞ haven't been compared with measurements.", "properties": {"density": {"bar": "met", "least_change_taken_as_resolved": "12%"}, "Young's modulus": {"bar": "missed, with an error in a change of 21% (23% among films), against a bar of 11% and 64% for predicting no change", "least_change_taken_as_resolved": "26%"}, "refractive index": {"bar": "missed, with an error in a change of 4.1% among films, against a bar of 3.5% and 19% for predicting no change", "least_change_taken_as_resolved": "7%"}, "dielectric constant κ": {"bar": "missed, with an error in a change of 37% (45% among films), against a bar of 15% and 90% for predicting no change", "least_change_taken_as_resolved": "57%"}, "mean bond length": {"bar": "missed, with an error in a change of 2.7% among films, against a bar of 2% and 22% for predicting no change", "least_change_taken_as_resolved": "4%"}, "mean coordination number": {"bar": "missed, with an error in a change of 13% (15% among films), against a bar of 10% and 69% for predicting no change", "least_change_taken_as_resolved": "17%"}}}, "density_g_per_cm3": {"mean": 6.842, "standard_error": 0.052, "cells": 6}, "youngs_modulus_gpa": {"mean": 102.292, "standard_error": 4.364, "cells": 6}, "refractive_index": {"mean": 2.2, "standard_error": 0.012, "cells": 4}, "static_dielectric_constant": {"mean": 18.07, "standard_error": 0.732, "cells": 4}, "tauc_gap_ev": {"mean": 2.393, "standard_error": 0.071, "cells": 4}, "mean_coordination": {"mean": 5.399, "standard_error": 0.057, "cells": 6}, "mean_bond_length_angstrom": {"mean": 2.12, "standard_error": 0.004, "cells": 6}, "formation_energy_ev_per_atom": {"mean": -1.797, "standard_error": 0.008, "cells": 6}, "reuss_lower_bound_on_youngs_modulus_gpa": 91.016, "neighbours": {"In": {"O": {"number": 5.639, "median_distance_angstrom": 2.164}}, "O": {"In": {"number": 2.796, "median_distance_angstrom": 2.164}, "W": {"number": 0.229, "median_distance_angstrom": 1.884}, "Zn": {"number": 0.59, "median_distance_angstrom": 2.002}}, "W": {"O": {"number": 5.533, "median_distance_angstrom": 1.884}}, "Zn": {"O": {"number": 4.458, "median_distance_angstrom": 2.002}}}, "spectrum": {"note": "Near and below the gap it includes the defect states that so fast a quench leaves.", "photon_energy_ev": [1.4, 1.9, 2.4, 2.9, 3.4, 3.9, 4.4, 4.9, 5.4], "epsilon_2": [0.0, 0.0, 0.032, 0.268, 0.742, 1.205, 1.675, 2.114, 2.487]}, "notes_on_the_results": {"remarks": ["HSE06's highest filled and lowest empty levels at Γ, which may be a defect's, lie 2.37, 2.24, 2.11, 2.38 eV apart in the cells. It puts the six levels on each side of the gap 1.09 eV further apart, on average, than r²SCAN does.", "Tauc's line is fitted to the cells' mean r²SCAN spectrum of independent electrons, raised by that much, where α is 30,000 to 200,000 cm⁻¹. α first reaches 10,000 cm⁻¹ at 2.75 eV and 100,000 cm⁻¹ at 3.90 eV.", "The cells' own indices are 2.183, 2.176, 2.222, 2.221, and those cells' mean density is 6.813 g/cm³."]}, "run_times": ["r²SCAN response to a field in our DFT code, 4 runs (99 to 103 atoms): 32 to 34 s each on one H100."]}